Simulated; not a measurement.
{"formula": "KPb2CuF8", "space_group": "P-1", "property": "relaxed structure and formation energy", "method": {"name": "r²SCAN", "program": "dft", "known_error": "On oxides and halides in our tests, it missed measured formation enthalpies by 0.07 eV per atom and volumes by 1% on average. Its competing phases and elements may have used any of our builds. Put on one zero, their energies agreed within 0.13 meV per atom in nine of ten, but about one magnetic run in fifty ended in another state."}, "notes": ["The values with spin–orbit coupling rest on a further run, with no atom moved. All the others leave it out. In our tests on four compounds of Pb, formation energies lay 0.12 eV per atom below measured enthalpies on average without the coupling, and 0.03 below with it.", "The hull is built from a list of measured and predicted phases of these elements, in the same method. Most of those were relaxed by a learned potential and then loosely by DFT, which in a few left the potential's cell as it was.", "In our tests the cohesive energies of 22 transition metals missed by 0.4 eV per atom on average, and a compound carries its elements' errors in proportion.", "Without spin–orbit coupling, which lowers free atoms of Tl, Pb, Bi and Po, the cohesive energy is too high.", "A label such as F1 counts that element's sites, in the structure's order.", "The formation energy is relative to bcc K, fcc Pb, fcc Cu and F₂ molecules.", "Our list of phases has no other structure of this formula, so none was compared.", "r²SCAN puts Cu's and Ag's filled d levels too high, so such a compound's gap is typically 1 to 2 eV too narrow, and can close."], "caution": "Some of these results are doubtful; see the notes after them.", "values": {"formation_energy_eV_per_atom": -2.318, "energy_above_hull_meV_per_atom": 98, "cohesive_energy_eV_per_atom": 3.77, "band_gap_eV": 0.46, "gap_is_direct": false, "least_direct_gap_eV": 0.48, "density_g_per_cm3": 5.53, "volume_Å3_per_atom": 16.75, "magnetic_order": "none", "formation_energy_with_spin_orbit_eV_per_atom": -2.26, "band_gap_with_spin_orbit_eV": 0.47, "least_direct_gap_with_spin_orbit_eV": 0.5, "dimensions_of_bonding": 3, "is_polar": false, "nearest_neighbours_Å": {"Cu–F": 1.76, "Pb–F": 2.29, "K–F": 2.63}, "neighbours": {"K": "8 F at 2.63 to 2.80 Å", "Pb": "6 F at 2.29 to 2.73 Å [1 more F at 3.13 Å]", "Cu": "4 F (2 at 1.76 and 2 at 1.77 Å) [CuF₄ square]", "F1": "2 Pb at 2.30 and 2.41 Å (130° apart) and 1 K at 2.71 Å", "F2": "1 Cu at 1.76 Å, 1 Pb at 2.73 Å and 1 K at 2.75 Å", "F3": "1 Cu at 1.77 Å and 1 Pb at 2.56 Å (Cu–F–Pb 129°)", "F4": "2 Pb at 2.29 and 2.41 Å and 2 K at 2.63 and 2.80 Å"}, "shortest_distances_of_other_pairs_Å": {"Pb–Pb": 3.86, "Pb–Cu": 3.93, "K–Cu": 3.96, "K–Pb": 3.98}, "lowest_mixture_of_other_formulas": [{"formula": "Pb8Cu3F24", "space_group": "P-1", "share_of_atoms": 0.449, "formation_energy_eV_per_atom": -2.338, "structure_is_by_analogy": true}, {"formula": "KCuF3", "space_group": "I4/mcm", "share_of_atoms": 0.224, "formation_energy_eV_per_atom": -2.39, "structure_is_from": "the Materials Project"}, {"formula": "K2PbF6", "space_group": "P-3m1", "share_of_atoms": 0.173, "formation_energy_eV_per_atom": -2.621, "structure_is_by_analogy": true}, {"formula": "Pb7F17", "space_group": "P1", "share_of_atoms": 0.154, "formation_energy_eV_per_atom": -2.451, "structure_is_by_analogy": true}], "energy_above_that_mixture_meV_per_atom": 98}, "structure": {"cell": {"a": 4.276, "b": 6.017, "c": 7.921, "alpha": 86.84, "beta": 82.77, "gamma": 84.43}, "sites": [["K", "1a", 0, 0, 0], ["Pb", "2i", 0.4622, 0.5016, 0.2455], ["Cu", "1b", 0, 0, 0.5], ["F", "2i", 0.0465, 0.3326, 0.7566], ["F", "2i", 0.083, 0.1593, 0.3088], ["F", "2i", 0.3512, 0.821, 0.4524], ["F", "2i", 0.5129, 0.7213, 0.9997]], "relaxed_in": "r²SCAN", "before_relaxation": {"source": "a calculated one from the Alexandria database", "space_group": "P-1", "cell": {"a": 4.471, "b": 5.889, "c": 8.021, "alpha": 87.89, "beta": 84.55, "gamma": 86.75}, "sites": [["K", "1a", 0, 0, 0], ["Pb", "2i", 0.4396, 0.5003, 0.2449], ["Cu", "1b", 0, 0, 0.5], ["F", "2i", 0.0641, 0.3597, 0.766], ["F", "2i", 0.1691, 0.1252, 0.3058], ["F", "2i", 0.3038, 0.7767, 0.4997], ["F", "2i", 0.4833, 0.7286, 0.9948]]}}, "notes_on_the_results": {"notes": ["DFT reaches this structure both by itself and after a learned potential has taken the relaxation's first steps. No distortion of lower symmetry was looked for, except any that an order of spins or orbitals brings, so the crystal may be unstable against one.", "With a gap as narrow as this crystal's, r²SCAN can put the wrong valley lowest, as it does in Ge.", "The crystal's relaxation moved far from the starting structure.", "Through its 6 F, Pb shares an edge with 1 Pb, and corners with 2 Pb (Pb–F–Pb 130°) and 2 Cu. Through its 4 F, Cu shares corners with 4 Pb. That count leaves out K.", "No lower state came from starting with parallel or opposed spins.", "The band gap is indirect, from the zone-boundary point k = (0.5, 0, 0) to a point near k = (0.25, 0.02, 0.01). The least direct gap lies at the zone-boundary point k = (0.5, 0, 0). Here k is in the reciprocal axes of the conventional cell.", "Spin–orbit coupling changes the gap by at most a third, and on average narrows the direct gaps by under a third of the least one, so the bands are taken not to be inverted by it."]}, "run_times": {"relaxation_and_ground_state": ["The learned potential PET-MAD, first guess at the structure, which DFT may not use (12 atoms): 13 s on 4 vCPUs (Intel Xeon).", "r²SCAN single point, 4 runs (12 atoms): from 17 s (64 k-points, light settings) to 36 s (48 k-points, spin-polarised) on 4 vCPUs (Intel Xeon), summing to 99 s.", "r²SCAN single point, 4 runs: from 10 s (24 atoms, 32 k-points, spin-polarised, light settings) to 26 s (12 atoms, 240 k-points) on 16 vCPUs (Intel Xeon), summing to 70 s.", "r²SCAN relaxation, 3 runs (12 atoms): from 16 s (96 k-points, 9 steps) to 32 s (72 k-points, spin-polarised, 10 steps) on 16 vCPUs (Intel Xeon), summing to 79 s.", "r²SCAN single point with band energies, 2 runs (12 atoms, 112 k-points): 10 s (bands at 22 k-points) and 16 s (bands at 335 k-points) on 16 vCPUs (Intel Xeon).", "r²SCAN+SOC single point with band energies, 2 runs (12 atoms, 64 k-points): 19 s (bands at 15 k-points) and 22 s (with a search for the band edges over many further k-points) on 16 vCPUs (Intel Xeon).", "Together these used 65 vCPU-minutes."]}}